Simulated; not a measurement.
{"formula": "SrRe2O8", "space_group": "P-3m1", "property": "band gap", "method": {"name": "HSE06, without phonons or spin–orbit coupling, but for the values that name the coupling", "program": "dft"}, "notes": ["The change that spin–orbit coupling makes to the gap is from HSE06 made self-consistent with it."], "caution": "The crystal's structure or ground state is in some doubt; see the notes after the results.", "values": {"band_gap_eV": 5.51, "gap_type": "direct", "valence_top_at": "A", "conduction_bottom_at": "A", "least_direct_gap_eV": 5.51, "band_gap_with_spin_orbit_eV": 5.49, "least_direct_gap_with_spin_orbit_eV": 5.49}, "structure": {"cell": {"a": 6.567, "c": 4.841}, "sites": [["Sr", "1a", 0, 0, 0], ["Re", "2d", "1/3", "2/3", 0.3692], ["O", "2d", "1/3", "2/3", 0.7226], ["O", "6i", 0.1883, 0.8117, 0.2606]], "relaxed_in": "r²SCAN+rVV10", "starting_structure": "a calculated one, made by putting other elements into a structure from the Materials Project or the Crystallography Open Database and relaxing it with the learned potential PET-OMat"}, "ground_state": {"method": "r²SCAN+rVV10", "program": "dft", "energy_above_hull_meV_per_atom": 32, "band_gap_eV": 4.42, "band_gap_with_spin_orbit_eV": 4.4, "magnetic_order": "none"}, "notes_on_the_results": {"notes": ["The remaining notes are on the crystal's structure and ground state.", "The crystal's relaxation moved far from the starting structure.", "The crystal lies 32 meV per atom above another structure of this formula, one built by analogy with a form of SrTc₂O₈, in space group R-3."], "on_the_method": {"known_error": "In our tests on 35 oxides of early transition metals to which it gave over 4 eV, HSE06's gap was always wider than the measured one, mostly an edge of absorption, by 1.0 eV on average."}}, "run_times": {"this_property": ["HSE06 single point with band energies (11 atoms, 36 k-points, bands at 3 k-points): 10 s on 16 vCPUs (AMD EPYC).", "HSE06 single point (11 atoms, 36 k-points): 7 s on 16 vCPUs (Intel Xeon).", "HSE06+SOC single point (11 atoms, 36 k-points): 76 s on 16 vCPUs (Intel Xeon).", "Together these used 25 vCPU-minutes."]}}